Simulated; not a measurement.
{"material": "amorphous C₅₇Si₂₈O₁₀H₅ at 2.458 g/cm³", "nominal_atomic_percent": {"C": 57.0, "H": 5.0, "O": 10.0, "Si": 28.0}, "how_its_cells_were_made": "Learned potentials (NEPs) cooled 6 melts of about 104 atoms (starting temperature 4000 K) at 35 to 560 K/ps, at the stated density. Of several coolings of each, the amorphous one of lowest energy was annealed by the learned potential PET-MAD. The amorphous ones were 5 from NEP89. VASP, in r²SCAN+rVV10 without spin, then relaxed each glass's atoms at 0 K. Springs hindered gas molecules from forming while it was hot, and O from bonding to C or H. The density is an input. So fast a quench leaves far more dangling bonds than a real film has, and the composition may really crystallise or unmix.", "remarks": ["Some of these results are doubtful; see the notes after them."], "cell": "Number 4 of 5. One cell's values scatter about the glass's.", "atoms_in_the_cell": {"C": 59, "H": 4, "O": 11, "Si": 29}, "structure": {"method": "A learned potential's quench, last relaxed in r²SCAN+rVV10 by our DFT code.", "cubic_cell_side_angstrom": 10.479, "positions_angstrom": {"C": [[9.09, 2.29, 9.15], [9.9, 5.97, 2.6], [7.63, 2.96, 2.7], [6.97, 4.23, 10.39], [4.53, 9.32, 3.91], [7.13, 2.45, 6.84], [8.22, 3.71, 5.04], [4.93, 3.83, 8.42], [0.12, 7.53, 0.87], [9.88, 5.46, 5.35], [4.7, 8.83, 5.24], [1.24, 7.87, 1.65], [3.38, 9.07, 1.68], [2.63, 7.48, 5.01], [8.36, 6.5, 9.63], [5.77, 5.12, 7.93], [9.06, 4.7, 4.48], [2.21, 8.69, 1.02], [9.59, 5.51, 6.71], [3.29, 1.67, 0.04], [1.98, 1.3, 10.45], [6.33, 0.13, 4.84], [8.06, 10.16, 7.96], [8.57, 4.63, 7.31], [7.96, 3.67, 6.4], [3.61, 6.5, 9.44], [7.94, 4.79, 0.92], [1.12, 3.44, 0.69], [9.05, 4.95, 3.09], [3.48, 8.77, 3.08], [6.27, 8.15, 8.24], [2.47, 3.79, 1.29], [9.61, 9.62, 10.04], [0.46, 6.23, 4.79], [10.47, 0.31, 9.84], [1.41, 7.41, 2.94], [0.89, 2.26, 0.07], [4.18, 6.79, 6.69], [2.51, 7.9, 3.68], [1.52, 6.73, 5.6], [9.73, 6.49, 1.27], [1.32, 6.58, 7.0], [7.64, 2.68, 4.16], [1.39, 0.05, 9.99], [10.21, 1.65, 9.88], [8.68, 5.9, 0.49], [3.74, 5.46, 10.47], [5.49, 10.36, 3.64], [3.72, 2.85, 0.91], [1.6, 9.06, 10.2], [3.83, 7.81, 5.71], [0.44, 6.51, 3.43], [2.69, 5.16, 0.76], [0.16, 8.38, 10.11], [0.04, 6.24, 7.55], [8.55, 9.3, 9.05], [8.17, 4.18, 2.22], [5.93, 9.51, 5.84], [5.48, 0.72, 2.4]], "H": [[0.35, 4.19, 0.79], [2.98, 7.33, 9.76], [2.34, 3.81, 2.39], [1.82, 5.81, 0.78]], "O": [[9.62, 8.94, 4.89], [1.34, 2.14, 5.12], [5.32, 4.82, 4.77], [2.74, 2.25, 7.42], [0.51, 0.24, 3.28], [9.19, 1.1, 5.98], [0.36, 3.15, 7.32], [5.28, 0.76, 8.28], [6.84, 6.65, 5.71], [1.91, 10.14, 5.39], [2.86, 1.21, 3.21]], "Si": [[6.15, 2.03, 5.26], [2.53, 9.49, 8.6], [5.02, 9.82, 1.08], [4.19, 0.3, 9.63], [1.68, 0.81, 4.23], [9.33, 8.97, 6.62], [7.43, 5.15, 8.75], [7.19, 8.05, 6.46], [1.09, 10.12, 6.86], [9.59, 9.89, 3.51], [8.51, 9.78, 1.4], [9.74, 7.41, 8.73], [8.54, 1.38, 7.52], [4.36, 3.45, 4.84], [2.83, 5.94, 7.72], [3.47, 3.71, 7.23], [4.15, 2.07, 2.65], [7.32, 8.07, 9.75], [7.43, 2.42, 10.09], [5.02, 6.87, 8.32], [6.69, 8.24, 1.47], [6.21, 9.87, 7.65], [7.19, 1.41, 1.7], [1.26, 1.96, 6.77], [10.01, 3.92, 8.55], [5.55, 5.71, 6.12], [8.25, 0.9, 4.6], [6.04, 2.38, 8.3], [4.94, 4.07, 10.34]]}}, "density": {"method": "It's an input.", "g_per_cm3": 2.46}, "pressure": {"method": "The static pressure at that density, in r²SCAN+rVV10 by our DFT code.", "known_error": "It was within 1.5 GPa of VASP's in 19 films. It depends on the quench, and isn't a prediction of a deposited film's stress.", "gpa": 0.5}, "thermal_conductivity": {"method": "Calculated by the harmonic theory of Allen and Feldman, in r²SCAN+rVV10 without spin, by our plane-wave PAW DFT code. That relaxed the cell's atoms again at its volume, to 0.003 eV/Å, and found its force constants by perturbation theory, at 500 eV and the k-point (¼, ¼, ¼). They were interpolated to 4×4×4 wavevectors. The long-ranged forces of the Born charges are left out in this cell, where the filled and empty levels at that k-point, which may be a defect's, lie within 0.5 eV, and the levels there are smeared by 0.05 eV. A mode's diffusivity sums its couplings to the others by the heat flux, and we gave that sum's delta function a Gaussian's standard deviation of 2 meV, which is four spacings of the lower half of the modes. The modes have Bose–Einstein statistics, and the structure is frozen at every temperature. Anharmonicity, the long free paths of sound waves, any electrons' heat and a film's interfaces are left out.", "known_error": "It failed its check, and can read far too low. For 17 films of silicon nitride, silicon and carbon at room temperature, it gave a median 0.7 of the measured value, and 0.4 to 1.0 for eight in ten. It told them apart no better than one constant does. Hydrogenated silicon came out at a third of the measured value, and a bulk diamond-like carbon at under a tenth. Three carbon films read 0.8 to 1.5 at room temperature, and 0.4 to 0.9 at 100 K.", "at_300_k_w_per_m_k": 0.977, "along_x_y_and_z_at_300_k_w_per_m_k": [1.05, 0.911, 0.968], "by_temperature_w_per_m_k": {"100 K": 0.384, "150 K": 0.604, "200 K": 0.769, "250 K": 0.889, "300 K": 0.977, "400 K": 1.09, "500 K": 1.16, "600 K": 1.2}}, "notes_on_the_results": {"remarks": ["1 of the 6 melts ended with crystallites or stacked layers, and is left out."]}, "run_times": ["r²SCAN+rVV10 relaxation, perturbation theory and Allen–Feldman sums in our DFT code (103 atoms): 487 s on 16 vCPUs (AMD EPYC)."]}